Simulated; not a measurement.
{"formula": "Ca3ZnIn12", "space_group": "P4/mmm", "property": "electric field gradients and quadrupole couplings", "method": {"name": "r²SCAN", "program": "dft", "known_error": "In our tests on 74 crystals, 83 quadrupole couplings of various elements lay typically 10% from the measured ones, and within 25% four times in five, though small ones can be far off."}, "notes": ["The gradients are for atoms at rest. Vzz is the tensor's principal value of largest size. A coupling is the size of eQVzz/h, for the isotope's tabulated quadrupole moment Q (Stone, IAEA, INDC(NDS)-0833, 2021). A site's number counts its element's sites in the structure's order.", "Spin–orbit coupling is left out, which can move the gradients at and beside In. In our tests it moved some heavy elements' by next to nothing, and Bi's in Bi₂Se₃ by over half."], "caution": "Some of these results are doubtful; see the notes after them.", "structure": {"cell": {"a": 4.648, "c": 18.664}, "sites": [["Ca", "1a", 0, 0, 0], ["Ca", "2g", 0, 0, 0.2567], ["Zn", "1b", 0, 0, 0.5], ["In", "1c", 0.5, 0.5, 0], ["In", "1d", 0.5, 0.5, 0.5], ["In", "2h", 0.5, 0.5, 0.2476], ["In", "4i", 0, 0.5, 0.1276], ["In", "4i", 0, 0.5, 0.3866]], "relaxed_in": "r²SCAN", "starting_structure": "a calculated one from the Alexandria database"}, "values": {"sites": {"Ca1": {"Vzz_1e21_V_per_m2": -0.04, "asymmetry": 0.0, "isotope": "43Ca", "quadrupole_coupling_size_MHz": 0.04, "highest_NQR_line_MHz": 0.008}, "Ca2": {"Vzz_1e21_V_per_m2": 0.38, "asymmetry": 0.0, "isotope": "43Ca", "quadrupole_coupling_size_MHz": 0.376, "highest_NQR_line_MHz": 0.081}, "Zn": {"Vzz_1e21_V_per_m2": null}, "In1": {"Vzz_1e21_V_per_m2": 7.47, "asymmetry": 0.0, "Vzz_axis": "along c", "isotope": "115In", "quadrupole_coupling_size_MHz": 139, "highest_NQR_line_MHz": 23.2}, "In2": {"Vzz_1e21_V_per_m2": -5.83, "asymmetry": 0.0, "Vzz_axis": "along c", "isotope": "115In", "quadrupole_coupling_size_MHz": 109, "highest_NQR_line_MHz": 18.1}, "In3": {"Vzz_1e21_V_per_m2": 7.0, "asymmetry": 0.0, "Vzz_axis": "along c", "isotope": "115In", "quadrupole_coupling_size_MHz": 131, "highest_NQR_line_MHz": 21.8}, "In4": {"Vzz_1e21_V_per_m2": 6.08, "asymmetry": 0.68, "Vzz_axis": "at right angles to c", "isotope": "115In", "quadrupole_coupling_size_MHz": 114, "highest_NQR_line_MHz": 18.2}, "In5": {"Vzz_1e21_V_per_m2": 1.93, "asymmetry": 0.03, "Vzz_axis": "at right angles to c", "isotope": "115In", "quadrupole_coupling_size_MHz": 36.0, "highest_NQR_line_MHz": 6.0}}}, "ground_state": {"method": "r²SCAN", "program": "dft", "energy_above_hull_meV_per_atom": 60, "magnetic_order": "none"}, "notes_on_the_results": {"notes": ["In 10²¹ V/m², Vzz comes out as −0.03 (asymmetry 0.00) at Zn. That isn't given as a value, since it changes much with the k-points.", "At In5, a coarser mesh of k-points changes the gradient by 14%.", "By Löwdin's projections, In1's p orbital along the axis of Vzz holds 0.55 electrons, and the two across it 0.70 each on average; In3's p orbital along the axis of Vzz holds 0.57 electrons, and the two across it 0.71 each on average; In4's p orbital along the axis of Vzz holds 0.58 electrons, and the two across it 0.72 each on average. These counts move charge from anions to cations, so they compare only between sites with like neighbours, and to about 0.03 electron. In our tests an imbalance of under 0.2 electron followed the gradient poorly.", "At Ca1 and Ca2, a coarser mesh of k-points may change the gradient by up to a quarter, or by 0.04 × 10²¹ V/m² where it is small."]}, "run_times": {"this_property": ["r²SCAN single point with electric field gradients, 2 runs (16 atoms): 12 s (256 k-points) and 13 s (484 k-points) on 16 vCPUs (AMD EPYC).", "r²SCAN single point (16 atoms, 588 k-points): 39 s on 16 vCPUs (Intel Xeon).", "Together these used 17 vCPU-minutes."]}}